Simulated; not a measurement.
{"formula": "CuC10N4H4S4Cl2", "space_group": "P-1", "property": "orbital make-up of the electronic states", "method": {"name": "r²SCAN+rVV10, with Löwdin's projections of the states", "program": "our DFT code", "known_error": "In our tests on 61 crystals, our DFT code and VASP agreed within 0.05 eV on a centre and 1 point on a share nine times in ten, but another choice of orbitals often changes a share by 10 to 60% of itself, and typically moves a centre by 0.1 eV, or by 0.3 for an early metal's d and 0.7 for a metal's p."}, "notes": ["Our DFT code projects the states on free atoms' orbitals, made orthogonal by Löwdin's method, and our own script averages over energy, so counts and shares are approximate.", "A shell's centre is the mean energy of the middle 80% of its filled states, over all its element's atoms, and its marks are the means around their 10% and 90% points. Its count includes its share of the bonds, so a formally empty shell has one too.", "What a shell has below the lowest energy that is counted, as in the 2s bands of N, O and F, is left out, so its count can be short.", "Energies are from the valence-band top, and states are counted down to −12 eV. A shell may have gaps between its marks, so its centre is a mean and needn't be a level. Weight in a distant band can pull a mark far out, and the centre too.", "The shares of the highest filled and the lowest empty state are means over any states that are degenerate with them. Those within 0.3 eV can differ, since a flatter band nearby can outweigh that state.", "The rest of the states lies in shells that aren't named, such as most elements' outer s, or in no orbital, as between the atoms. Most metals' empty p shells aren't projected on, so their neighbours' counts and shares take in part of that weight.", "The remaining notes are on the crystal's structure and ground state.", "r²SCAN binds monovalent Cu in halides too weakly against divalent Cu and the metal, by 0.3 to 0.5 eV for each Cu atom in our tests against measurement. So it makes the real CuCl, CuBr and CuI unstable, and halides with less Cu too stable.", "Without a U, the gap in r²SCAN+rVV10 of a compound with moments on an open d shell can be several times too narrow.", "r²SCAN+rVV10 can choose the wrong magnetic order, or give one to a crystal that really has none."], "structure": {"cell": {"a": 3.807, "b": 7.917, "c": 11.31, "alpha": 99.29, "beta": 97.78, "gamma": 91.88}, "sites": [["Cu", "1a", 0, 0, 0], ["C", "2i", 0.0601, 0.6605, 0.8576], ["C", "2i", 0.0787, 0.5326, 0.7607], ["C", "2i", 0.1336, 0.1565, 0.2717], ["C", "2i", 0.134, 0.2943, 0.3696], ["C", "2i", 0.4076, 0.0471, 0.4629], ["N", "2i", 0.0192, 0.4448, 0.3539], ["N", "2i", 0.0389, 0.1811, 0.1582], ["H", "2i", 0.1278, 0.6405, 0.9499], ["H", "2i", 0.1708, 0.4082, 0.7751], ["S", "2i", 0.2534, 0.9613, 0.3112], ["S", "2i", 0.2956, 0.2557, 0.5138], ["Cl", "2i", 0.3448, 0.1716, 0.9205]], "relaxed_in": "r²SCAN+rVV10", "starting_structure": "a measured one from the Crystallography Open Database"}, "values": {"filled_shells": {"Cu 3d": {"electrons_per_atom": 9.3, "centre_eV": -3.21, "lower_mark_eV": -5.0, "upper_mark_eV": -1.7}, "C 2p": {"electrons_per_atom": 2.3, "centre_eV": -6.24, "lower_mark_eV": -9.6, "upper_mark_eV": -2.3}, "N 2p": {"electrons_per_atom": 3.2, "centre_eV": -5.34, "lower_mark_eV": -9.1, "upper_mark_eV": -2.2}, "H 1s": {"electrons_per_atom": 0.6, "centre_eV": -7.05, "lower_mark_eV": -9.1, "upper_mark_eV": -4.8}, "S 3p": {"electrons_per_atom": 3.7, "centre_eV": -4.69, "lower_mark_eV": -8.4, "upper_mark_eV": -1.5}, "Cl 3p": {"electrons_per_atom": 5.6, "centre_eV": -2.93, "lower_mark_eV": -5.0, "upper_mark_eV": -1.6}}, "shares_within_0.3_eV_of_the_valence_band_top_percent": {"S 3p": 48, "C 2p": 36, "N 2p": 10, "Cl 3p": 2, "Cu 3d": 1, "the rest": 2}, "shares_within_0.3_eV_of_the_conduction_band_bottom_percent": {"Cu 3d": 52, "Cl 3p": 22, "N 2p": 11, "C 2p": 3, "S 3p": 3, "H 1s": 1, "the rest": 8}, "shares_of_the_highest_filled_state_percent": {"S 3p": 49, "C 2p": 36, "N 2p": 11, "Cl 3p": 1, "the rest": 2}, "shares_of_the_lowest_empty_state_percent": {"Cu 3d": 53, "Cl 3p": 20, "N 2p": 12, "C 2p": 3, "S 3p": 3, "H 1s": 1, "the rest": 8}}, "ground_state": {"method": "r²SCAN+rVV10", "program": "our DFT code", "energy_above_hull_meV_per_atom": 293, "magnetic_order": "antiferromagnetic"}, "run_times": {"this_property": ["Our DFT code, r²SCAN+rVV10 single point with density of states (50 atoms, 60 k-points, 280-point k-mesh for the density of states, spin-polarised): 7.4 min on 16 vCPUs (AMD EPYC)."]}}